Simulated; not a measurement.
{"formula": "MgTiIrAl", "space_group": "F-43m", "property": "lattice thermal conductivity", "of": {"temperature_K": 300}, "method": {"name": "the phonons' Boltzmann equation with three-phonon, four-phonon and isotope scattering, and wave-like tunnelling between branches, on forces from r²SCAN", "program": "The DFT code, phono3py 4.13 and FourPhonon 1.3, with our own scripts for the force constants", "known_error": "In our test of r²SCAN near 300 K on 44 crystals that are bonded in three dimensions, it lay typically 13% above single crystals' measured values and 50% above polycrystals', and one in ten was off by a factor of 2."}, "notes": ["The conductivity is a mean over directions, for the perfect lattice as it is at 0 K, whether or not that survives to this temperature.", "The force constants were fitted to the forces in 84 randomly displaced supercells, with Born charges found by perturbation theory with r²SCAN.", "The strongest bonds set the cubic forces' share, which says little of a loosely held atom.", "The carriers' medians are weighted by the heat that each mode carries, and that of the free path needn't be the product of the other two. These medians follow whichever modes still carry the heat, so more scattering can raise them.", "Branches are counted from the lowest at each wavevector.", "The phonons' mesh has 3,375 wavevectors, and a listed mode's share of the heat is that of all its equivalent wavevectors together. The modes nearest Γ also stand for the longer waves that the mesh misses, so their shares, and those of the lowest frequencies, depend on the mesh.", "Tunnelling between branches is in the conductivity, and is left out of the shares of the heat and of the medians.", "The crystal is taken as perfectly ordered, and any mixing of its elements on one kind of site, as in a solid solution, would usually lower the conductivity, and greatly if their masses differ widely.", "Wavevectors q are in the reciprocal axes of the conventional cell.", "The values leave out spin–orbit coupling.", "The remaining notes are on the crystal's structure and ground state.", "In an intermetallic compound, boride, carbide or silicide of a transition metal, the gap in r²SCAN can be too wide as well as too narrow."], "values": {"conductivity_W_per_m_K": 11, "isotopically_pure_conductivity_W_per_m_K": 11, "conductivity_in_100_nm_grains_W_per_m_K": 6.8, "frequency_below_which_heat_is_carried_in_100_nm_grains_cm-1": {"50%": 86, "90%": 245}, "percent_of_heat_by_the_lowest_three_branches_in_100_nm_grains": 80, "lattice_thermal_diffusivity_mm2_per_s": 4.5, "isochoric_heat_capacity_MJ_per_m3_K": 2.44, "heat_carriers": {"median_free_path_nm": 40, "median_speed_km_per_s": 2.9, "median_lifetime_ps": 15, "percent_of_heat_capacity_that_carries_half_the_heat": 1.6}, "frequency_below_which_heat_is_carried_cm-1": {"50%": 73, "90%": 208}, "percent_of_heat_by_frequency_cm-1": {"0 to 50": 33, "50 to 100": 45, "100 to 150": 10, "150 to 200": 3, "200 to 250": 4, "250 to 300": 2, "over 300": 5}, "percent_of_heat_by_branch": {"1": 39, "2": 23, "3": 26, "4": 1, "5": 2, "6": 4, "7 to 12": 6}, "modes_that_carry_the_most_heat": [{"branch": 3, "at": "q = (1/15, 1/15, 1/15)", "equivalent_wavevectors": 8, "frequency_cm-1": 39, "speed_km_per_s": 6.0, "lifetime_ps": 48, "percent_of_heat": 4.8}, {"branch": 3, "at": "q = (2/15, 0, 0)", "equivalent_wavevectors": 6, "frequency_cm-1": 36, "speed_km_per_s": 4.9, "lifetime_ps": 100, "percent_of_heat": 4.6}, {"branch": 1, "at": "q = (1/15, 1/15, 1/15)", "equivalent_wavevectors": 8, "frequency_cm-1": 18, "speed_km_per_s": 2.9, "lifetime_ps": 170, "percent_of_heat": 4.0}, {"branch": 2, "at": "q = (1/15, 1/15, 1/15)", "equivalent_wavevectors": 8, "frequency_cm-1": 18, "speed_km_per_s": 2.9, "lifetime_ps": 170, "percent_of_heat": 4.0}, {"branch": 1, "at": "q = (1/5, 1/15, 1/15)", "equivalent_wavevectors": 24, "frequency_cm-1": 36, "speed_km_per_s": 3.5, "lifetime_ps": 38, "percent_of_heat": 2.8}, {"branch": 3, "at": "q = (1/5, 1/15, 1/15)", "equivalent_wavevectors": 24, "frequency_cm-1": 66, "speed_km_per_s": 5.1, "lifetime_ps": 18, "percent_of_heat": 2.7}, {"branch": 1, "at": "q = (4/15, 2/15, 0)", "equivalent_wavevectors": 24, "frequency_cm-1": 44, "speed_km_per_s": 3.7, "lifetime_ps": 29, "percent_of_heat": 2.0}, {"branch": 2, "at": "q = (1/5, 1/15, 1/15)", "equivalent_wavevectors": 24, "frequency_cm-1": 42, "speed_km_per_s": 3.5, "lifetime_ps": 24, "percent_of_heat": 1.8}], "heat_capacity_weighted_anharmonic_linewidth_percent_of_frequency": 1.0, "cubic_forces_at_classical_thermal_displacements_percent_of_harmonic": 11, "four_phonon_percent_of_heat_carrying_phonons_scattering": 3, "tunnelling_percent_of_conductivity": 3}, "structure": {"cell": {"a": 6.215}, "sites": [["Mg", "4a", 0, 0, 0], ["Ti", "4c", 0.25, 0.25, 0.25], ["Ir", "4b", 0.5, 0.5, 0.5], ["Al", "4d", 0.75, 0.75, 0.75]], "relaxed_in": "r²SCAN", "starting_structure": "a calculated one from the Open Quantum Materials Database"}, "ground_state": {"method": "r²SCAN", "program": "dft", "energy_above_hull_meV_per_atom": 7, "magnetic_order": "none"}, "notes_on_the_results": {"notes": ["The conductivity would be 3% higher without four-phonon scattering, and unchanged in the relaxation-time approximation.", "Our own correction for the longest sound waves, which phono3py's mesh samples poorly, gives 9% of the conductivity.", "The grains' walls are taken to scatter every phonon. The conductivity in grains includes 0.18 W/(m K) of tunnelling, which was calculated again with the walls' scattering added to the modes' widths.", "Tunnelling isn't calculated again for the mean values without four-phonon scattering and with one isotope of each element, but is held at 0.35 W/(m K).", "By the fitted force constants, the lowest optical mode at Γ is 173 cm⁻¹, with 33% of its kinetic energy on Ir, 28% on Mg, 26% on Ti and 14% on Al; and the lowest mode of the waves that double the cell, at L, is 99 cm⁻¹, moving the atoms mostly across the wavevector, with 97% of its kinetic energy on Ir. A mode can be low because its atoms are heavy, so these shares needn't show which atom is held most loosely.", "A separate calculation of its harmonic spectrum, by frozen waves, found no imaginary mode at its own wavevectors."]}, "run_times": {"this_property": ["Drawing of randomly displaced supercells: 1 s on 4 vCPUs (Intel Xeon).", "r²SCAN single point, 84 runs: from 10 s (16 atoms, 24 k-points) to 35 s (32 atoms, 18 k-points) on 4 vCPUs (AMD EPYC), summing to 29 min.", "r²SCAN single point, 4 runs (32 atoms): from 11 s (24 k-points) to 15 s (36 k-points) on 16 vCPUs (AMD EPYC), summing to 54 s.", "r²SCAN DFPT permittivity and Born charges with their ground state (4 atoms, 7×7×7 k-mesh, further k-points of its own for the field's response): 12 s on 4 vCPUs (AMD EPYC).", "phono3py and FourPhonon, phonon Boltzmann transport with three-phonon scattering and randomly sampled four-phonon processes, after a fit of force constants to given forces (4 atoms, 3,375 three-phonon q-points): 92 s on 16 vCPUs (AMD EPYC).", "Together these used 2.6 vCPU-hours."]}}